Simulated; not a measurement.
{"formula": "NaSn2(PO4)3", "space_group": "R-3c", "property": "orbital make-up of the electronic states", "method": {"name": "r²SCAN, with Löwdin's projections of the states", "program": "our DFT code", "known_error": "In our tests on 61 crystals, our DFT code and VASP agreed within 0.05 eV on a centre and 1 point on a share nine times in ten, but another choice of orbitals often changes a share by 10 to 60% of itself, and typically moves a centre by 0.1 eV, or by 0.3 for an early metal's d and 0.7 for a metal's p."}, "notes": ["Our DFT code projects the states on free atoms' orbitals, made orthogonal by Löwdin's method, and our own script averages over energy, so counts and shares are approximate.", "A shell's centre is the mean energy of the middle 80% of its filled states, over all its element's atoms, and its marks are the means around their 10% and 90% points. Its count includes its share of the bonds, so a formally empty shell has one too.", "What a shell has below the lowest energy that is counted, as in the 2s bands of N, O and F, is left out, so its count can be short.", "Energies are from the valence-band top, and states are counted down to −12 eV, or −17 for Sn 5s. A shell may have gaps between its marks, so its centre is a mean and needn't be a level. Weight in a distant band can pull a mark far out, and the centre too.", "The shares of the highest filled and the lowest empty state are means over any states that are degenerate with them. Those within 0.3 eV can differ, since a flatter band nearby can outweigh that state.", "These states are calculated without spin–orbit coupling, which would split Sn 5p.", "The remaining notes are on the crystal's structure and ground state.", "The gap in r²SCAN is typically 20 to 30% too narrow, by our tests."], "caution": "Some of these results are doubtful; see the notes after them.", "values": {"filled_shells": {"Sn 5s": {"electrons_per_atom": 0.6, "centre_eV": -8.61, "lower_mark_eV": -10.2, "upper_mark_eV": -4.3}, "Sn 5p": {"electrons_per_atom": 0.9, "centre_eV": -5.94, "lower_mark_eV": -8.4, "upper_mark_eV": -2.5}, "P 3p": {"electrons_per_atom": 1.0, "centre_eV": -5.21, "lower_mark_eV": -7.3, "upper_mark_eV": -2.7}, "O 2p": {"electrons_per_atom": 5.1, "centre_eV": -2.87, "lower_mark_eV": -7.1, "upper_mark_eV": -0.7}}, "shares_within_0.3_eV_of_the_valence_band_top_percent": {"O 2p": 99, "the rest": 1}, "shares_within_0.3_eV_of_the_conduction_band_bottom_percent": {"Sn 5s": 44, "O 2p": 11, "Sn 5p": 1, "the rest": 44}, "shares_of_the_highest_filled_state_percent": {"O 2p": 99, "the rest": 1}, "shares_of_the_lowest_empty_state_percent": {"Sn 5s": 44, "O 2p": 9, "the rest": 47}}, "structure": {"cell": {"a": 8.673, "c": 22.231}, "sites": [["Na", "6b", 0, 0, 0], ["Sn", "12c", 0, 0, 0.1452], ["P", "18e", 0.2926, 0, 0.25], ["O", "36f", 0.0182, 0.2053, 0.1929], ["O", "36f", 0.0222, 0.1887, 0.9146]], "relaxed_in": "r²SCAN", "starting_structure": "a calculated one from the Materials Project"}, "ground_state": {"method": "r²SCAN", "program": "our DFT code", "energy_above_hull_meV_per_atom": 0, "magnetic_order": "none"}, "notes_on_the_results": {"notes": ["The rest of the states lies in shells that aren't named, such as most elements' outer s, or in no orbital, as between the atoms. At the conduction-band bottom it is so large that the named shells are a poor description. Most metals' empty p shells aren't projected on, so their neighbours' counts and shares take in part of that weight."]}, "run_times": {"this_property": ["Our DFT code, r²SCAN single point with density of states (36 atoms, 4×4×4 k-mesh, 8×8×8 k-mesh for the density of states): 44 s on 16 vCPUs (AMD EPYC)."]}}